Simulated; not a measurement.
{"formula": "C12H7Br2N", "space_group": "P2_1", "property": "Bader charges", "method": {"name": "r²SCAN+rVV10, with Bader's analysis of the density", "program": "our DFT code", "known_error": "In our tests on over 100 crystals, our DFT code's and VASP's mean charges of an element differed by 0.01 e in the median, and by about 0.3 e at most, in perchlorates, where our DFT code's match a calculation with all the electrons."}, "notes": ["Sites are numbered by element in the order of the structure's list, and are given only where an element's atoms differ by 0.05 e or more.", "A Bader charge is not an oxidation state: in a salt it's usually smaller, and in an alloy it also counts how the atoms share the space.", "Our own script averages the atoms' charges, and gives any maximum of the density on a bond between two like atoms of a non-metal or metalloid to those atoms.", "The remaining notes are on the crystal's structure and ground state.", "In a crystal of molecules, the gap in r²SCAN+rVV10 was typically 35 to 45% narrower than by G₀W₀ in our tests."], "values": {"mean_charges_e": {"C": 0.05, "H": 0.13, "N": -1.34, "Br": -0.11}, "charges_of_unlike_sites_e": {"C1": -0.01, "C2": 0.01, "C3": 0.42, "C4": 0.41, "C5": 0.01, "C6": 0.01, "C7": -0.01, "C8": -0.01, "C9": -0.11, "C10": -0.11, "C11": 0.0, "C12": 0.02, "H1": 0.08, "H2": 0.07, "H3": 0.46, "H4": 0.09, "H5": 0.08, "H6": 0.06, "H7": 0.08}, "mean_basin_volumes_Å3": {"C": 10.2, "H": 6.0, "N": 14.0, "Br": 35.3}}, "structure": {"cell": {"a": 3.864, "b": 10.93, "c": 11.803, "beta": 89.71}, "sites": [["C", "2a", 0.0478, 0, 0.4309], ["C", "2a", 0.0796, 0.9218, 0.8417], ["C", "2a", 0.1105, 0.9515, 0.5378], ["C", "2a", 0.126, 0.9156, 0.7249], ["C", "2a", 0.1511, 0.9329, 0.3369], ["C", "2a", 0.1936, 0.8238, 0.9063], ["C", "2a", 0.2788, 0.8372, 0.552], ["C", "2a", 0.2876, 0.8142, 0.672], ["C", "2a", 0.3222, 0.8213, 0.3511], ["C", "2a", 0.3537, 0.7239, 0.8537], ["C", "2a", 0.3908, 0.772, 0.4567], ["C", "2a", 0.4059, 0.7171, 0.7381], ["H", "2a", 0.0487, 0.499, 0.1187], ["H", "2a", 0.0812, 0.5871, 0.5796], ["H", "2a", 0.1025, 0.5761, 0.3415], ["H", "2a", 0.0996, 0.9668, 0.2524], ["H", "2a", 0.1553, 0.8241, 0.9973], ["H", "2a", 0.4691, 0.1865, 0.5349], ["H", "2a", 0.467, 0.1387, 0.2996], ["N", "2a", 0.0263, 0.9975, 0.6427], ["Br", "2a", 0.467, 0.7353, 0.2185], ["Br", "2a", 0.4931, 0.0909, 0.055]], "relaxed_in": "r²SCAN+rVV10", "starting_structure": "a measured one from the Crystallography Open Database"}, "ground_state": {"method": "r²SCAN+rVV10", "program": "our DFT code", "energy_above_hull_meV_per_atom": 238, "magnetic_order": "none"}, "notes_on_the_results": {"notes": ["The remaining notes are on the crystal's structure and ground state.", "Its volume ends 5% smaller than in the measured structure from which it began. The calculation leaves out thermal and zero-point expansion."]}, "run_times": {"this_property": ["Our DFT code, r²SCAN+rVV10 single point with Bader charges (44 atoms, 90 k-points): 24 s on 16 vCPUs (AMD EPYC)."]}}